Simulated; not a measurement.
{"formula": "VSe2", "space_group": "R-3m", "property": "optical response and colour of a metal", "method": {"name": "r²SCAN+rVV10", "program": "dft", "known_error": "In our tests on 21 metals, its reflectance near 633 nm missed the measured one by 4 percentage points in the median, but by 19 to 28 in copper, TiN and AuAl₂, and in an earlier test by 38 in VN."}, "notes": ["The spectrum is that of independent particles, without local fields or spin–orbit coupling. The free electrons' damping isn't calculated, but taken as 0.1 eV. The transitions between bands are smeared by 0.1 eV, and their lifetimes, which would smooth peaks and dips, are left out.", "A reflectance is a flat surface's at normal incidence, and the colour is that of its mirror reflection in daylight. They and ε are means over polarisations. The film is free-standing and has that mean ε, and the sunlight is AM1.5G. The sphere is far smaller than the wavelength, and a value for a range is a mean over photon energy. The dip is the lowest clear local minimum from 390 to 750 nm, and its place is only rough.", "These are the figures of the magnetic order that is given, and can change much with that order. The plasma energy and colour can be far off if the moments are false. Local fields would change ε most for light polarised perpendicular to its layers.", "The lowest plasmon is taken as the first energy at which ε₁ rises through zero with an ε₂ under 2, or under 5 if that zero is sharp. The strongest peak of energy loss can lie far higher.", "The remaining notes are on the crystal's structure and ground state.", "Without a U, r²SCAN+rVV10 can turn an insulating sulfide or selenide with moments into a metal, as r²SCAN did GaV₄S₈ in our tests, though most such metals had no gap in HSE06 either.", "r²SCAN+rVV10 can give a metal moments that are too large, or that the real one lacks, and can choose the wrong order."], "caution": "The crystal's structure or ground state is in some doubt; see the notes after the results.", "structure": {"cell": {"a": 3.397, "c": 18.897}, "sites": [["V", "3a", 0, 0, 0], ["Se", "6c", 0, 0, 0.252]], "relaxed_in": "r²SCAN+rVV10", "starting_structure": "a calculated one from the Alexandria database"}, "values": {"unscreened_plasma_energy_of_free_electrons_eV": 1.59, "least_unscreened_plasma_energy_over_polarisations_eV": 0.22, "polarisation_of_plasmon_and_onset": "across c", "lowest_plasmon_eV": 6.92, "interband_onset_eV": null, "reflectance_percent": {"450 nm": 30, "550 nm": 41, "633 nm": 49, "650 nm": 50}, "permittivity_at_633_nm": {"ε1": 0.09, "ε2": 12}, "dip_in_reflectance": {"wavelength_nm": 460, "reflectance_percent": 30}, "interband_ε2": {"0.5 eV": 16, "0.75 eV": 9.0, "1 eV": 13, "1.25 eV": 18, "1.5 eV": 15, "2 eV": 11, "3 eV": 8.1, "5 eV": 7.5}, "colour_CIELAB": {"L*": 70, "a*": 2, "b*": 13, "C*": 13}, "sunlight_absorbed_by_an_opaque_piece_percent": 58, "daylight_through_a_10_nm_film_percent": 44, "width_of_hyperbolic_range_eV": 0.0, "absorption_of_a_small_sphere_in_water_um2_per_um3": {"400 to 700 nm": 15, "700 to 1350 nm": 3.5}, "mean_interband_ε2_from_800_to_2500_nm": 14}, "ground_state": {"method": "r²SCAN+rVV10", "program": "dft", "energy_above_hull_meV_per_atom": 17, "magnetic_order": "ferromagnetic", "kind_of_order_is_decided_in_this_method": false}, "notes_on_the_results": {"notes": ["The free electrons' plasma energy is 1.59 eV (1.9 across c and 0.2 along c). The plasmon is given for light polarised across c, where the crystal conducts best. That polarisation's ε₁ first rises through zero at 0.56 eV, but with an ε₂ of 20 that is too damped to count as a plasmon. The lowest zero that is sharp, or has little loss, is the plasmon at 6.92 eV. By axis, the lowest plasmons are: 6.92 eV (a zero at 0.56 eV is too damped) across c and none under 8 eV (a zero at 5.12 eV is too damped) along c.", "Up to 8 eV, the mean ε₂ of the transitions between bands has local peaks of 23 at 1.7 eV and 12 at 3.7 eV. For light polarised across c, the ε₂ of the transitions between bands is already over 1 at 0.3 eV, the lowest energy that is looked at, so no onset is given. A clear window, in which it stays under 1 just above the plasmon, is looked for only where the plasmon lies under 5 eV.", "At 633 nm, by axis, ε is −5.4 + 16i across c and 11 + 3.7i along c. Depending on the polarisation, it reflects 58% across c and 31% along c, a contrast of 27 points.", "Between 0.5 and 5 eV, a small sphere of it in water absorbs with its most prominent peak at 2.58 eV, where its cross-section for each volume is 20 μm² per μm³ and ε is 1.1 + 7.4i for the polarisation that absorbs most. By 5 eV that cross-section has risen further, to 67. The sphere's plasmon needs ε₁ near −3.5 and a small ε₂.", "From 5.13 eV to 6.06 eV, ε₁ is negative for one polarisation and positive for another, and that is the widest of several such stretches. But to count as hyperbolic it has to be larger in size than ε₂ in both, and no such range is 0.05 eV wide. Within that stretch it comes nearest at 5.92 eV, where ε is −2.7 + 3.7i across c and 0.67 + 5.8i along c.", "The remaining notes are on the crystal's structure and ground state.", "Another structure of this formula, one built by analogy with a form of TaSe₂, in space group R3m, lies 11 meV per atom below the crystal.", "Another structure of this formula, one from the Materials Project in space group P-3m1, lies 6 meV per atom below the crystal.", "The magnetic order is undecided, since the lowest states are too close to rank with confidence."]}, "run_times": {"this_property": ["r²SCAN+rVV10 single point with independent-particle optics (3 atoms, 4,800 k-points, 48 bands, k·p interpolation between the k-points, spin-polarised): 38 s on 16 vCPUs (Intel Xeon)."]}}